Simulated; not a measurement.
{"formula": "La8Sn5Sb", "space_group": "I-4", "property": "Bader charges", "method": {"name": "r²SCAN, with Bader's analysis of the density", "program": "our DFT code", "known_error": "In our tests on over 100 crystals, our DFT code's and VASP's mean charges of an element differed by 0.01 e in the median, and by about 0.3 e at most, in perchlorates, where our DFT code's match a calculation with all the electrons."}, "notes": ["A Bader charge is not an oxidation state: in a salt it's usually smaller, and in an alloy it also counts how the atoms share the space.", "Our own script averages the atoms' charges, and gives any maximum of the density on a bond between two like atoms of a non-metal or metalloid to those atoms.", "Electrons between the atoms, as in an electride, count as an atom's unless the density has a maximum there.", "The values leave out spin–orbit coupling."], "values": {"mean_charges_e": {"La": 1.36, "Sn": -1.84, "Sb": -1.73}, "mean_basin_volumes_Å3": {"La": 26.4, "Sn": 43.9, "Sb": 43.7}}, "structure": {"cell": {"a": 9.828, "c": 9.819}, "sites": [["La", "8g", 0.0695, 0.319, 0.9433], ["La", "8g", 0.0708, 0.1801, 0.3054], ["Sn", "2a", 0, 0, 0], ["Sn", "8g", 0.1255, 0.2493, 0.6246], ["Sb", "2c", 0, 0.5, 0.25]], "relaxed_in": "r²SCAN", "starting_structure": "a calculated one from the Alexandria database"}, "ground_state": {"method": "r²SCAN", "program": "our DFT code", "energy_above_hull_meV_per_atom": 2, "magnetic_order": "none"}, "run_times": {"this_property": ["Our DFT code, r²SCAN single point with Bader charges (14 atoms, 192 k-points): 34 s on 16 vCPUs (AMD EPYC)."]}}